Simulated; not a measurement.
{"formula": "MgCuAl2", "space_group": "Cmcm", "property": "plasma frequency and Fermi velocity", "method": {"name": "r²SCAN", "program": "The DFT code and BoltzTraP2 26.3.1", "known_error": "In our tests on 28 metals, its plasma frequencies missed the measured ones by 13% in the median and were mostly too high, most of all in the magnets Fe and FeSn, at 1.7 and 2.6 times the measured."}, "notes": ["BoltzTraP2 interpolated the bands from 1876 irreducible k-points. The sums over the Fermi surface are at 300 K, without spin–orbit coupling. The plasma frequency is Drude's, unscreened. All electrons are taken to have one mean free path λ, which isn't calculated. Correlations that make electrons heavier are left out."], "values": {"plasma_frequency_eV": 6.49, "rms_fermi_velocity_1e5_m_per_s": 9.92, "resistivity_times_mean_free_path_1e-16_ohm_m2": 12.3, "lowest_plasma_frequency_eV": 5.5, "highest_plasma_frequency_eV": 7.03, "resistivity_times_mean_free_path_along_best_axis_1e-16_ohm_m2": 10.7, "resistivity_times_mean_free_path_along_worst_axis_1e-16_ohm_m2": 16.1}, "structure": {"cell": {"a": 3.988, "b": 9.222, "c": 7.054}, "sites": [["Mg", "4c", 0, 0.0651, 0.25], ["Cu", "4c", 0, 0.7804, 0.25], ["Al", "8f", 0, 0.3547, 0.0555]], "relaxed_in": "r²SCAN", "starting_structure": "a measured one from the Crystallography Open Database"}, "ground_state": {"method": "r²SCAN", "program": "dft", "energy_above_hull_meV_per_atom": 0, "magnetic_order": "none"}, "notes_on_the_results": {"notes": ["The plasma frequency is 7.03 eV along c, 6.84 along a and 5.50 along b, with a root mean square of 6.49.", "The resistivity times λ is 10.7 × 10⁻¹⁶ Ω m² along c, 11.3 along a and 16.1 along b, with a harmonic mean of 12.3."]}, "run_times": {"this_property": ["r²SCAN single point with band energies (8 atoms, 400 k-points, bands at 120 k-points): 11 s on 4 vCPUs (AMD EPYC).", "r²SCAN single point with band energies, 6 runs (8 atoms, 400 k-points): from 7 s (bands at 320 k-points) to 19 s (bands at 1,876 k-points) on 16 vCPUs, summing to 58 s.", "BoltzTraP2, band interpolation and Boltzmann transport, 4 runs (8 atoms, 5 bands): from 12 s (120 irreducible k-points) to 29 s (1,876 irreducible k-points) on 4 vCPUs (AMD EPYC), summing to 74 s.", "Together these used 21 vCPU-minutes."]}}